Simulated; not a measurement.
{"formula": "NaDyS2", "space_group": "R-3m", "property": "large polarons", "method": {"name": "r²SCAN, by Fröhlich's model and Feynman's solution of it, from the band masses, the Born charges and the vibrations at Γ", "program": "our DFT code", "known_error": "In our tests on six simple semiconductors and halides, the electrons' coupling lay within 20% of the value that follows from measurements in five (listed by Devreese, arXiv:cond-mat/0004497) and was half of it in CuCl (whose measured phonon we took from memory), and holes, edges of d or f bands and compounds of Pb, Bi or Po weren't tested; none of those tests used our PAW files with 4f in the core."}, "notes": ["With 4f held in the core, the band edges are those of the other electrons, and the real crystal may have a 4f level between them.", "Masses are in electron masses, at the polar phonons' energy from each band edge, and α is the Fröhlich coupling. The model leaves out short-range forces, which can trap a carrier whatever its α.", "Here k is in the reciprocal vectors of the cell that is given.", "The remaining notes are on the crystal's structure and ground state.", "Dy is calculated as trivalent, with its 4f electrons held in the core, so their moment and levels are left out. Its PAW file is pslibrary's, regenerated with an added f projector that was set by agreement with VASP.", "The gap in r²SCAN is usually too narrow, but the 4f levels that are left out, above all Pr's and Tb's, can really lie inside a wide gap, and make the real one narrower still."], "caution": "The crystal's structure or ground state is in some doubt; see the notes after the results.", "structure": {"cell": {"a": 3.969, "c": 19.847}, "sites": [["Na", "3a", 0, 0, 0], ["Dy", "3b", 0, 0, 0.5], ["S", "6c", 0, 0, 0.2427]], "relaxed_in": "r²SCAN", "starting_structure": "a calculated one from the Materials Project"}, "values": {"electron_frohlich_coupling": 1.89, "electron_polaron_binding_meV": 73, "electron_polaron_mass_m_e": 0.8, "hole_frohlich_coupling": 2.27, "hole_polaron_binding_meV": 88, "hole_polaron_mass_m_e": 1.5, "mean_longitudinal_polar_phonon_meV": 38}, "ground_state": {"method": "r²SCAN", "program": "our DFT code", "energy_above_hull_meV_per_atom": 0, "magnetic_order_without_4f_moments": "none"}, "notes_on_the_results": {"notes": ["ε∞ is 4.81 and ε₀ is 12.7, and 1/ε∞ − 1/ε₀, as a mean over directions, is 0.129. The longitudinal polar modes that screen most lie at about 38 meV.", "Electrons, at the zone-boundary point k = (0, 0.5, 1): the conductivity mass is 0.53, and α uses ⟨√m⟩² = 0.59. Summed over the polar modes, α is 1.89, and with a mean phonon of 38 meV the length √(ħ/2mω) is 13.1 Å. The polaron is bound by 72.8 meV, and its mass is 0.80. With the band's anisotropy, the coupling is taken to add to the polaron's mass as α = 2.16 would in a round band. By direction and band, the masses run from about 0.32 to 1.8 or more, so one mass stands for them only roughly.", "Holes, at Γ: the conductivity mass is 0.87, and α uses ⟨√m⟩² = 0.85, over 2 bands. Summed over the polar modes, α is 2.27, and with a mean phonon of 37 meV the length √(ħ/2mω) is 11.0 Å. The polaron is bound by 87.7 meV, and its mass is 1.5. With the band's anisotropy, the coupling is taken to add to the polaron's mass as α = 2.67 would in a round band. The bands' mixing, which is left out, would make the polaron heavier. By direction and band, the masses run from about 0.24 to 3.3 or more, so one mass stands for them only roughly.", "The remaining notes are on the crystal's structure and ground state.", "Learned potentials relaxed some other structures of this formula and put them higher, and DFT didn't calculate them, so one may still be lower."]}, "run_times": {"this_property": ["Our DFT code, r²SCAN DFPT Γ-point phonons, permittivity and Born charges with their ground state (4 atoms, 108 k-points, 256-point k-mesh for the field's response in a reduced basis, 400-point k-mesh for the sum of the electric susceptibility): 2.3 min on 4 vCPUs (Intel Xeon).", "Our DFT code, r²SCAN single point with band energies, 2 runs (4 atoms, 108 k-points): 5 s (bands at 98 k-points) and 5 s (bands at 56 k-points) on 4 vCPUs (AMD EPYC).", "Together these used 9.9 vCPU-minutes."]}}